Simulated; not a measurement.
{"formula": "K5NbO4Cl2", "space_group": "Amm2", "property": "effective masses", "method": {"name": "r²SCAN without spin–orbit coupling or phonons, as the bare bands' conductivity masses, averaged over each edge's carriers at 300 K", "program": "The DFT code and BoltzTraP2 26.3.1", "known_error": "We have no test on bands as narrow as its holes', whose masses depend strongly on the functional, and whose real carriers often hop as small polarons, while in our tests the electrons' masses of 12 semiconductors were 8% off HSE06's."}, "notes": ["A carrier's mass is the harmonic mean over directions.", "The distance to the next band is the least at one k-point, among the states within 0.1 eV of the edge.", "Values are capped at 50 mₑ. A heavier mass is only rough, and the interpolation's noise can make it far too light.", "Coordinates of k are in the reciprocal axes of the conventional cell.", "The remaining notes are on the crystal's structure and ground state.", "In a wide-gap oxide of Ti, V, Nb, Ta, Mo or W, the gap in r²SCAN is typically 0 to 15% below the measured edge of absorption, by our tests."], "structure": {"cell": {"a": 8.321, "b": 10.19, "c": 6.548}, "sites": [["K", "2a", 0, 0, 0], ["K", "8f", 0.2916, 0.1802, 0.3867], ["Nb", "2b", 0.5, 0, 0.8998], ["O", "4c", 0.3216, 0, 0.0703], ["O", "4e", 0.5, 0.1479, 0.7312], ["Cl", "4d", 0, 0.195, 0.6548]], "relaxed_in": "r²SCAN", "starting_structure": "a calculated one from the Alexandria database"}, "values": {"electron_mass_mₑ": 0.6, "electron_masses_by_direction_mₑ": {"along a": 0.59, "along c": 0.6, "along b": 0.61}, "electron_density_of_states_mass_mₑ": 0.59, "effective_density_of_conduction_states_at_300_K_per_cm3": 1.1e+19, "conduction_bottom_at": "Γ", "distance_to_the_next_conduction_band_eV": 1.28, "hole_mass_mₑ": 4.7, "hole_masses_by_direction_mₑ": {"along c": 1.8, "along a": 15, "along b": "over 50"}, "hole_density_of_states_mass_mₑ": 8.4, "effective_density_of_valence_states_at_300_K_per_cm3": 6.1e+20, "valence_top_at": "zone-boundary point k = (0, 1, 0)", "distance_to_the_next_valence_band_eV": 0.0}, "ground_state": {"method": "r²SCAN", "program": "dft", "energy_above_hull_meV_per_atom": 49, "magnetic_order": "none"}, "notes_on_the_results": {"notes": ["Holes, whose edge lies at the zone-boundary point k = (0, 1, 0): 1.78 mₑ along c, 14.6 along a and 64 along b, with a harmonic mean of 4.65. Their density-of-states mass, with all bands and valleys, is 8.39 mₑ. At the edge's own wavevector, the next band lies 0.08 eV lower. Among the states within 0.1 eV of the edge, that vertical distance falls to zero."]}, "run_times": {"this_property": ["r²SCAN single point with band energies (12 atoms, 45 k-points, bands at 42 k-points): 45 s on 4 vCPUs (Intel Xeon).", "r²SCAN single point with band energies, 4 runs (12 atoms, 45 k-points): from 25 s (bands at 246 k-points) to 44 s (bands at 320 k-points) on 16 vCPUs (Intel Xeon), summing to 2.5 min.", "BoltzTraP2, band interpolation and Boltzmann transport (12 atoms, 7 bands, 477 irreducible k-points): 5 s on 4 vCPUs (AMD EPYC).", "Together these used 43 vCPU-minutes."]}}